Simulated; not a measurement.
{"formula": "RbCl", "space_group": "Fm-3m", "property": "the gap in a hybrid whose exact exchange follows the crystal's screening at every distance", "method": {"name": "a range-separated dielectric-dependent hybrid, starting from the crystal as relaxed in r²SCAN+rVV10", "program": "dft", "run_in": "DD-RSH-CAM with spin–orbit coupling", "in_general": "DD-RSH-CAM (Chen et al., 2018, Phys. Rev. Materials 2, 073803) has full exact exchange at short range, and at long range a share 1/ε∞, by r²SCAN. Elements beyond Ni bring spin–orbit coupling, except beside some lanthanides. Zero-point motion is omitted. On 37 semiconductors without O or Cu, at measured cells, its mean error was 0.16 eV, and plain HSE06's 0.22. Many oxides' gaps are 0.5 to 1 eV too wide. The DFT code gives the permittivity, the screening and the levels. Our own scripts fit the range, and find the band edges, taking levels between the k-mesh's points from a like hybrid of shorter range."}, "notes": ["The share at long range is the inverse of the electronic permittivity, which by perturbation theory in r²SCAN is 2.28."], "values": {"band_gap_by_DD-RSH-CAM_in_eV": 8.94, "excess_of_the_least_direct_gap_over_the_band_gap_by_DD-RSH-CAM_in_eV": 0, "electronic_permittivity_by_r²SCAN": 2.28, "inverse_range_of_the_screening_in_Å⁻¹": 1.25}, "structure": {"cell": {"a": 6.547}, "sites": [["Rb", "4a", 0, 0, 0], ["Cl", "4b", 0.5, 0.5, 0.5]], "relaxed_in": "r²SCAN+rVV10", "starting_structure": "a measured one from the Crystallography Open Database"}, "notes_on_the_results": {"notes": ["The DFT code calculated the crystal as relaxed in r²SCAN+rVV10, with no atom moved, and made its orbitals self-consistent in the dielectric-dependent hybrid DD-RSH-CAM. Here its share of exact exchange falls from 100% at short range to 44.0% at long range, and the rest is PBE's. The share is half way down when two electrons are 0.38 Å apart.", "The inverse range, μ = 1.25 Å⁻¹, is fitted to the screening, as calculated at 282 wavevectors in the random-phase approximation on r²SCAN's bands.", "Band gap in DD-RSH-CAM, with spin–orbit coupling: 8.94 eV, direct, at Γ. Without the coupling the band gap is 9.00 eV."]}, "run_times": {"this_calculation": ["r²SCAN DFPT permittivity and Born charges with their ground state (2 atoms, 5×5×5 k-mesh): 4 s on 4 vCPUs (Intel Xeon).", "RPA@r²SCAN dielectric matrix at one q-point with its ground state (2 atoms, 2×2×2 k-mesh, 630 empty bands, 150 eV screening cutoff): 5 s on 4 vCPUs (Intel Xeon).", "DD-RSH-CAM single point (2 atoms, 4×4×4 k-mesh): 7 s on 16 vCPUs (Intel Xeon).", "r²SCAN+SOC single point with band energies (2 atoms, 5×5×5 k-mesh, with a search for the band edges over many further k-points): 3 s on 4 vCPUs (AMD EPYC).", "DD-RSH-CAM+SOC single point (2 atoms, 4×4×4 k-mesh): 7 s on 16 vCPUs (Intel Xeon).", "Together these used 4.5 vCPU-minutes."]}}